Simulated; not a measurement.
{"title": "H₂O adding across the Sn–N back bond (to *NH) of (*N)₂(*NH)SnF, on β-Si₃N₄(0001) with 6.0 NH₂ and 6.0 NH per nm²", "sort": "addition across a back bond", "process": "chemical etching, by neutral molecules or atoms in a vacuum, with no ions, light or solvent", "equation": "(*N)₂(*NH)SnF + H₂O(g) → (*N)₂SnF(OH)···*NH₂", "notation": "A star marks an atom that is bound to the rest of the solid, a dot a dangling bond, and (g) one molecule or atom in the gas.", "surface": "β-Si₃N₄(0001) with 6.0 NH₂ and 6.0 NH per nm². Sn took the place of the reacting Si atom. On the reacting Sn atom, F took the place of NH₂.", "molecules": ["H₂O, water"], "series": [{"series": "A molecule breaks one of a surface atom's bonds (the proton's relay: none; the surface: β-Si₃N₄(0001) with 6.0 NH₂ and 6.0 NH per nm²; the site: 1; the bond: to *NH (a back bond); the atom's end groups: F; the atom's bonds to the solid: 3; the reacting element: Sn)", "what_changes": "the etchant", "here": "H₂O"}, {"series": "A molecule breaks one of a surface atom's bonds (the etchant: H₂O; the proton's relay: none; the surface: β-Si₃N₄(0001) with 6.0 NH₂ and 6.0 NH per nm²; the site: 1; the bond: to *NH (a back bond); the atom's end groups: F; the atom's bonds to the solid: 3)", "what_changes": "the reacting element", "here": "Sn"}, {"series": "A molecule breaks one of a surface atom's bonds (the etchant: H₂O; the proton's relay: none; the surface: β-Si₃N₄(0001) with 6.0 NH₂ and 6.0 NH per nm²; the site: 1; the atom's end groups at first: F; the reacting element: Sn; the kind of bond: one to the solid; the earlier steps' gas: HF)", "what_changes": "the number of earlier steps on that atom", "here": "0, (*N)₂(*NH)SnF, bond to *NH (a back bond)"}], "method": {"slab": "The slab was cut from the bulk crystal, with five atomic planes. Its lowest layers are held at the bulk's places, and their cut bonds are capped with H. Its top was annealed with the learned potential PET-MAD-S 1.6, and r²SCAN+rVV10 then chose among several forms. For this record DFT relaxed all but the 60 held atoms of the slab's 157 (SnSi₄₄N₆₈H₄₃F), in a periodic cell of 13.16 by 13.16 Å at 120° (1.50 nm²) that is 25 Å high. The cell's sides and the held atoms' places were set beforehand, with our DFT code, another plane-wave PAW code.", "dft": "Plane-wave PAW DFT in VASP 6.6.1, with a cutoff of 500 eV, the Γ point alone, Gaussian smearing of 0.01 eV and a dipole correction. Each gas is one molecule in a box, at the same cutoff. The PAW datasets are VASP's F_GW_new, H_GW, N_GW_new, O_GW_new, Si and Sn_d, whose projectors are applied in real space on slabs. Structures were converged on r²SCAN+rVV10's own forces, to 0.03 eV/Å unless a doubt says otherwise, by our optimiser, in which a learned potential only chooses the next point. Each energy is then a single point from a fresh start, with its total moment held at a whole number. Where a closed shell on a slab had orbitals that polarise easily, or a narrow gap, a start with opposed moments was tried too, and a triplet if that won, if the gap was narrow or, in r²SCAN+rVV10, if one atom had filled and empty levels close together. A molecule with a small gap was tried at other total moments. Other methods began from r²SCAN+rVV10's moments, and on a slab kept an open shell's total. The lowest state is given, and that search can miss a lower one. The values in HSE06-D3(BJ), rev-vdW-DF2 and RPBE are such single points on r²SCAN+rVV10's structures, and not those methods' own minima or saddles. RPBE has no dispersion term, so can put a state that dispersion binds, as it does a large adsorbed molecule, far too high. Short launches in RPBE start each run, seed its spins, and print the charges of r²SCAN+rVV10's orbitals, which they then hold still. Their energies and forces, of which VASP can warn, aren't used. HSE06's exact exchange is on VASP's coarser grid (PRECFOCK = Fast), which by an estimate puts about 1% of such cases off by 0.02 to 0.05 eV, or over 10% of a small value.", "search": "Paths were searched with the potential PET-MAD (PET-MAD-S 1.6, learned from r²SCAN without spin), with D3(BJ) added. From 1 choice of reacting atoms it relaxed 154 poses with the bonds half made, tried to climb from 4 of them to saddles, and drove the bonds from 16 other starts, and found 5 paths, repeats included. 3 of the lowest paths were then tried in DFT. The record gives one that runs downhill from the gas if there is one, and otherwise the lowest, preferring those without side reactions. Each saddle has a negative curvature in DFT, and was followed down on both sides. A lower path, or another reaction altogether, may exist. Any barrier between the gas and the path's start wasn't searched for in DFT. Beside those counts, a second search from 23 new starts, with another learned potential, offered DFT one further path. The lowest product was also sought by a second search, from new starts.", "clusters": "A value “on a cluster” is the slab's in HSE06-D3(BJ), plus the named method's less HSE06-D3(BJ)'s on H10FN3OSiSn, which is cut from each structure around the reacting atoms, with H on its 7 cut bonds. A gas is its own cluster. Those runs are PySCF's, all-electron and scalar-relativistic (X2C), with density fitting and no counterpoise correction. The functionals are in x2c-TZVPPall with added diffuse functions, and the VV10 and rVV10 terms are evaluated on densities that were converged without them. CCSD(T) is on restricted Hartree–Fock orbitals in x2c-TZVPPall, with a frozen core, and without the empty natural orbitals that MP2 and HSE06 hardly fill. MP2 adds those orbitals and the step to x2c-QZVPPall with diffuse functions, without extrapolating. Whatever the cluster leaves out, such as most of a molecule's binding by dispersion, stays the hybrid's. As a test of the cut, the change from r²SCAN+rVV10 to HSE06-D3(BJ) in the barrier differs by 0.01 eV between cluster and slab, or 2% of that value. In six steps of deposition, ωB97M-V's values on a cluster lay a mean 0.07 eV (6%) from its values on the whole slab in our DFT code, mostly binding more, and 0.19 eV (25%) for one adsorption.", "zero_point_terms": "They are harmonic, from the vibrations of 10 atoms at and around the reacting bonds, with all the others held. DFT's are from central differences of 0.03 Å, which soften the turning of an X–H, so that a free H₂'s or HF's reads up to about 200i cm⁻¹. "}, "known_errors": ["Where 17 saddles from the same search were set against experiments, mostly for small molecules on silicon and metals, r²SCAN+rVV10's energy from the gas was off by 0.38 eV on average (70% of their mean size), and too low in 16. Against seven measured activation energies of eliminations from silanes, halodisilanes and germanes in the gas, r²SCAN+rVV10 with zero-point terms was off by 0.18 eV on average (8%), and missed our mark on the changes between like reactions (0.28 eV off, or about 100% of their mean size). On those molecules ωB97M-V (7%) and CCSD(T) (5%) met our marks. The highest step of one atom's removal didn't predict the measured activation energies of eight whole etches of Si and SiO₂, and missed our mark. Three of those, all by halogens or their atoms, had a stage for which no path to a stable product was found, and the other five were off by 0.8 eV on average (about 80%). These checks, and any counts of repeated searches, are from calculations in our DFT code, another code. The quickest 26 of 28 steps that were searched afresh in both codes had the same sort of outcome, though in one a search found only a part of the path. Their r²SCAN+rVV10 barriers and other energies differed by a mean 0.018 eV (under 2%), and by at most 0.05 eV but for two reaction energies (0.13 and 0.28 eV), whose searches probably found different products. The other 2 weren't compared.", "In a random 44 steps with a whole barrier, a harder search from another seed moved that by a mean 0.04 eV (3%), and lowered no highest saddle by over 0.05 eV, but in two it found only a barrier 0.3 or 0.5 eV (5 or 48%) higher. Of eight with a partial or stray path, it lowered one by 1.05 eV (75% of those barriers' mean). Of 11 with no barrier, it gave a saddle in one. ", "Energies are electronic ones, extrapolated to no smearing, with no zero-point, thermal or entropy terms and no spin–orbit coupling. They hold for this slab and coverage, and the slab's size wasn't varied for this case."], "doubts": ["The crystal's own narrow channels run straight through the slab, to its held back."], "reacting_bonds": {"mechanism_searched": "The reacting Sn atom gains OH, and its N gains H. The learned potential found no product in which those two stay apart, so they may keep a dative bond (···).", "site_and_mechanism": "directly", "bonds_to_form": ["Sn85–O158", "N99–H159"], "bonds_to_break": ["O158–H159"], "bonds_free_to_break_or_stay": ["Sn85–N99"]}, "outcome": "One saddle was found on the path.", "values": [{"quantity": "barrier", "definition": "The energy of the saddle less that of the path's start.", "eV": {"r²SCAN+rVV10": 0.57, "CCSD(T) on a cluster": 0.71, "HSE06-D3(BJ)": 0.6, "rev-vdW-DF2": 0.57, "RPBE": 0.61, "ωB97M-V on a cluster": 0.72}, "agreement": "The slab's 3 methods with dispersion span 0.03 eV, or 5% of r²SCAN+rVV10's value.", "zero_point_term_to_add_eV": {"r²SCAN+rVV10": -0.11}}, {"quantity": "saddle's energy from the gas", "definition": "The energy of the saddle less that of the reactants apart. It's negative where the saddle lies below the gas's level.", "eV": {"r²SCAN+rVV10": 0.0, "CCSD(T) on a cluster": 0.31, "HSE06-D3(BJ)": 0.19, "rev-vdW-DF2": 0.14, "RPBE": 0.83, "ωB97M-V on a cluster": 0.25}, "agreement": "The slab's 3 methods with dispersion span 0.19 eV.", "zero_point_term_to_add_eV": {"r²SCAN+rVV10": 0.02}}, {"quantity": "reverse barrier", "definition": "The energy of the saddle less that of the path's end.", "eV": {"r²SCAN+rVV10": 0.94, "CCSD(T) on a cluster": 1.05, "HSE06-D3(BJ)": 0.94, "rev-vdW-DF2": 0.92, "RPBE": 1.01, "ωB97M-V on a cluster": 1.05}, "agreement": "The slab's 3 methods with dispersion span 0.02 eV, or 2% of r²SCAN+rVV10's value.", "zero_point_term_to_add_eV": {"r²SCAN+rVV10": -0.12}}, {"quantity": "largest rise", "definition": "Each method's own largest rise from one state to a later one, between the reactants and the products, among the states that it calculated. In r²SCAN+rVV10 it's from the path's start to the saddle.", "eV": {"r²SCAN+rVV10": 0.57, "CCSD(T) on a cluster": 0.71, "HSE06-D3(BJ)": 0.6, "rev-vdW-DF2": 0.57, "RPBE": 0.83, "ωB97M-V on a cluster": 0.72}, "agreement": "The slab's 3 methods with dispersion span 0.03 eV, or 5% of r²SCAN+rVV10's value.", "zero_point_term_to_add_eV": {"r²SCAN+rVV10": -0.11}}, {"quantity": "adsorption energy", "definition": "The energy of the path's start less that of the reactants apart. It's negative where the gas binds, before it reacts. Only places near the reacting sites were searched.", "eV": {"r²SCAN+rVV10": -0.57, "CCSD(T) on a cluster": -0.4, "HSE06-D3(BJ)": -0.41, "rev-vdW-DF2": -0.43, "RPBE": 0.22, "ωB97M-V on a cluster": -0.46}, "agreement": "The slab's 3 methods with dispersion agree on the sign, and span 0.16 eV, or 28% of r²SCAN+rVV10's value. RPBE, without dispersion, has the opposite sign to r²SCAN+rVV10.", "zero_point_term_to_add_eV": {"r²SCAN+rVV10": 0.13}}, {"quantity": "reaction energy", "definition": "The energy of the path's end less that of the reactants apart. It's negative where the step releases energy. The product is the minimum in which this path ends, and may not be the lowest.", "eV": {"r²SCAN+rVV10": -0.94, "CCSD(T) on a cluster": -0.74, "HSE06-D3(BJ)": -0.75, "rev-vdW-DF2": -0.79, "RPBE": -0.18, "ωB97M-V on a cluster": -0.8}, "agreement": "The slab's 3 methods with dispersion agree on the sign, and span 0.19 eV, or 20% of r²SCAN+rVV10's value. RPBE, without dispersion, has the same sign as r²SCAN+rVV10.", "zero_point_term_to_add_eV": {"r²SCAN+rVV10": 0.14}}], "rate_constants": {"about": "log₁₀ of rates in s⁻¹ over one saddle at one site, by harmonic transition-state theory. Each takes its method's energies, and r²SCAN+rVV10's quantum vibrations of the atoms that the zero-point terms cover, with those under 50 cm⁻¹ raised to that. The spread is that of the methods with dispersion. It isn't the whole error, since tunnelling, other paths, anharmonic motion and the other atoms' entropy are left out. None is given where a barrier is too low for the theory, or from a molecule that the method binds by under 3kT. They haven't been checked against measurements, and aren't rates of growth or etching.", "tables": [{"of": "From the gas over the saddle. It's for a free site and an ideal gas at 1 Torr, and holds while adsorbed molecules mostly desorb again. None is given where they would mostly fill the site.", "rates": [{"celsius": 25, "log10_per_second": {"r²SCAN+rVV10": 1.9, "CCSD(T) on a cluster": -3.4, "HSE06-D3(BJ)": -1.4, "rev-vdW-DF2": -0.5, "RPBE": -12.2, "ωB97M-V on a cluster": -2.4}, "spread_in_decades": 5.3}, {"celsius": 250, "log10_per_second": {"r²SCAN+rVV10": 1.7, "CCSD(T) on a cluster": -1.3, "HSE06-D3(BJ)": -0.2, "rev-vdW-DF2": 0.4, "RPBE": -6.3, "ωB97M-V on a cluster": -0.7}, "spread_in_decades": 3.0}, {"celsius": 600, "log10_per_second": {"r²SCAN+rVV10": 1.7, "CCSD(T) on a cluster": -0.1, "HSE06-D3(BJ)": 0.6, "rev-vdW-DF2": 0.9, "RPBE": -3.1, "ωB97M-V on a cluster": 0.3}, "spread_in_decades": 1.8}]}, {"of": "From the path's start over the saddle. The molecule can desorb instead, so this doesn't rank gases by how readily they react.", "rates": [{"celsius": 25, "log10_per_second": {"r²SCAN+rVV10": 5.0, "CCSD(T) on a cluster": 2.6, "HSE06-D3(BJ)": 4.6, "rev-vdW-DF2": 5.1, "RPBE": null, "ωB97M-V on a cluster": 2.6}, "spread_in_decades": 2.5}, {"celsius": 250, "log10_per_second": {"r²SCAN+rVV10": 8.6, "CCSD(T) on a cluster": 7.2, "HSE06-D3(BJ)": 8.3, "rev-vdW-DF2": 8.6, "RPBE": null, "ωB97M-V on a cluster": 7.2}, "spread_in_decades": 1.4}, {"celsius": 600, "log10_per_second": {"r²SCAN+rVV10": 10.5, "CCSD(T) on a cluster": 9.7, "HSE06-D3(BJ)": 10.3, "rev-vdW-DF2": 10.5, "RPBE": null, "ωB97M-V on a cluster": 9.7}, "spread_in_decades": 0.8}]}, {"of": "Backwards from the path's end over the saddle.", "rates": [{"celsius": 25, "log10_per_second": {"r²SCAN+rVV10": -1.1, "CCSD(T) on a cluster": -3.1, "HSE06-D3(BJ)": -1.2, "rev-vdW-DF2": -0.9, "RPBE": -2.4, "ωB97M-V on a cluster": -3.0}, "spread_in_decades": 2.2}, {"celsius": 250, "log10_per_second": {"r²SCAN+rVV10": 5.0, "CCSD(T) on a cluster": 3.9, "HSE06-D3(BJ)": 4.9, "rev-vdW-DF2": 5.1, "RPBE": 4.3, "ωB97M-V on a cluster": 3.9}, "spread_in_decades": 1.2}, {"celsius": 600, "log10_per_second": {"r²SCAN+rVV10": 8.3, "CCSD(T) on a cluster": 7.6, "HSE06-D3(BJ)": 8.2, "rev-vdW-DF2": 8.3, "RPBE": 7.8, "ωB97M-V on a cluster": 7.6}, "spread_in_decades": 0.7}]}]}, "notes": ["A separate search over sites and conformers found no product of this equation alone that lies more than 0.05 eV below this path's."], "states": {"about": "All of these are r²SCAN+rVV10's, unless a key names another method. An atom's number is its place in the cell, and a bonded neighbour is any atom within about 1.3 times the sum of the covalent radii, which at a saddle can be a mere contact. Energies count from the surface before the step, with any arriving gas far away. An imaginary wavenumber is from DFT's curvature along a direction that the optimiser's model gave, so its size is roughly a lower limit. Stiff vibrations are the harmonic ones above 1300 cm⁻¹, of the atoms around the reacting bonds alone. A slab's gap and edges are those of the whole thin slab at its k-points, surface states and underside included, so they aren't the material's own. Where a molecule has no bound empty level, its LUMO is a state of its box. The dipole is the whole cell's, and is positive where its positive end is on top. Bader's charges are from VASP's smooth valence density, in basins that critic2 found, and in tests lay up to 0.23 e from those of our DFT code (about 6% of Si's, and 10% of H's). ", "in_order": [{"state": "the surface before the step", "is": "a minimum", "lengths_Å": {"Sn85–N99": 2.0}, "stiff_vibrations_per_cm": [3396], "bonded_neighbours_Å": {"Sn85": "F157 1.94, N79 2.00, N99 2.00, N94 2.00", "N99": "H132 1.02, Si72 1.71, Sn85 2.00"}, "bader_charges_e": {"Sn85": 2.28, "N99": -1.79}, "gap_eV": {"r²SCAN+rVV10": 3.62, "HSE06-D3(BJ)": 4.31}, "band_edges_from_the_vacuum_eV": {"r²SCAN+rVV10": {"highest_filled": -4.54, "lowest_empty": -0.92}, "HSE06-D3(BJ)": {"highest_filled": -5.14, "lowest_empty": -0.82}}, "dipole_e_Å": 0.5, "angles_deg": {"Sn85–N99–Si72": 124}}, {"state": "the arriving gas", "is": "a molecule of H₂O", "lengths_Å": {"O158–H159": 0.96}, "stiff_vibrations_per_cm": [1629, 3778, 3882], "bonded_neighbours_Å": {"O158": "H159 0.96, H160 0.96", "H159": "O158 0.96"}, "bader_charges_e": {"O158": -1.25, "H159": 0.62}, "homo_lumo_gap_eV": {"r²SCAN+rVV10": 7.19, "HSE06-D3(BJ)": 7.95}}, {"state": "the path's start", "is": "a minimum", "energy_eV": -0.57, "lengths_Å": {"Sn85–O158": 2.25, "N99–H159": 2.57, "O158–H159": 1.01, "Sn85–N99": 2.02}, "stiff_vibrations_per_cm": [1656, 2949, 3343, 3470], "bonded_neighbours_Å": {"Sn85": "F157 1.99, N99 2.02, N79 2.04, N94 2.06, O158 2.25", "N99": "H132 1.02, Si72 1.69, Sn85 2.02", "O158": "H160 0.98, H159 1.01, Sn85 2.25", "H159": "O158 1.01"}, "bader_charges_e": {"Sn85": 2.36, "N99": -1.79, "O158": -1.35, "H159": 0.67, "sum over the atoms from the gas": 0.0}, "gap_eV": {"r²SCAN+rVV10": 3.59, "HSE06-D3(BJ)": 4.24}, "dipole_e_Å": 0.54}, {"state": "the saddle", "is": "a saddle", "energy_eV": 0.0, "lengths_Å": {"Sn85–O158": 2.2, "N99–H159": 1.39, "O158–H159": 1.14, "Sn85–N99": 2.12}, "angles_deg": {"H159–O158–Sn85": 73, "N99–Sn85–O158": 67, "O158–H159–N99": 142, "Sn85–N99–H159": 73}, "imaginary_wavenumber_per_cm": 820, "stiff_vibrations_per_cm": [1545, 1853, 3362, 3619], "bonded_neighbours_Å": {"Sn85": "F157 1.99, N94 2.01, N79 2.02, N99 2.12, O158 2.20", "N99": "H132 1.02, Si72 1.72, Sn85 2.12", "O158": "H160 0.97, H159 1.14, Sn85 2.20", "H159": "O158 1.14"}, "bader_charges_e": {"Sn85": 2.34, "N99": -1.75, "O158": -1.3, "H159": 0.58, "sum over the atoms from the gas": -0.06}, "gap_eV": {"r²SCAN+rVV10": 3.64, "HSE06-D3(BJ)": 4.34}, "dipole_e_Å": 0.47}, {"state": "the path's end", "is": "a minimum", "energy_eV": -0.94, "lengths_Å": {"Sn85–O158": 2.02, "N99–H159": 1.04, "O158–H159": 2.29, "Sn85–N99": 2.16}, "stiff_vibrations_per_cm": [1636, 3073, 3146, 3778], "bonded_neighbours_Å": {"Sn85": "O158 2.02, F157 2.04, N79 2.06, N94 2.06, N99 2.16", "N99": "H132 1.03, H159 1.04, Si72 1.75, Sn85 2.16", "O158": "H160 0.96, Sn85 2.02", "H159": "N99 1.04"}, "bader_charges_e": {"Sn85": 2.36, "N99": -1.7, "O158": -1.26, "H159": 0.51, "sum over the atoms from the gas": -0.14}, "gap_eV": {"r²SCAN+rVV10": 3.71, "HSE06-D3(BJ)": 4.34}, "dipole_e_Å": 0.49}]}, "structures": {"about": "Positions in Å of the reacting groups and the atoms that hold them, with the vacuum along +z. The minima and saddles are r²SCAN+rVV10's. The slab is periodic in its plane, so two bonded atoms may be printed a cell apart.", "the path's start": "Si72 -1.20 2.45 11.56; N79 1.95 1.29 11.49; Sn85 1.53 1.93 13.38; N94 2.23 3.87 13.35; N99 -0.38 2.53 13.05; H132 -0.54 3.40 13.54; F157 2.92 1.27 14.63; O158 0.48 0.62 14.87; H159 -0.52 0.63 14.77; H160 0.74 -0.33 14.87", "the saddle": "Si72 -1.20 2.41 11.56; N79 1.98 1.28 11.48; Sn85 1.73 2.00 13.35; N94 2.28 3.94 13.37; N99 -0.33 2.39 13.05; H132 -0.61 3.18 13.64; F157 3.02 1.30 14.69; O158 0.44 0.78 14.65; H159 -0.24 1.29 13.89; H160 0.63 -0.15 14.45", "the path's end": "Si72 -1.24 2.44 11.51; N79 1.94 1.29 11.52; Sn85 1.61 1.88 13.46; N94 2.23 3.84 13.34; N99 -0.41 2.53 13.05; H132 -0.45 3.48 13.45; F157 3.14 1.15 14.60; O158 0.60 1.08 15.02; H159 -1.03 2.02 13.71; H160 1.27 0.62 15.54"}, "run_times": ["search for the lowest product with the learned potential PET-MAD and D3(BJ), 2 runs (160 atoms): 552 to 653 s each on 16 vCPUs (AMD EPYC).", "search for the step's paths with the learned potential PET-MAD and D3(BJ) (160 atoms): 6,709 s on 16 vCPUs (AMD EPYC).", "starts for a second search with the learned potential PET-MAD and D3(BJ) (160 atoms): 396 s on 8 vCPUs (AMD EPYC).", "searches for saddles and their ends with a learned potential, and not DFT (160 atoms): 113 s on one shared H100.", "single points on a second search's paths with the learned potential PET-MAD and D3(BJ) (160 atoms): 108 s on 4 vCPUs (AMD EPYC).", "first guesses at the step's saddles with the learned potential PET-MAD and D3(BJ) (160 atoms): 669 s on 16 vCPUs (AMD EPYC).", "relaxations with a learned potential, and not DFT (160 atoms): 28 s on one shared H100.", "checks of the proposed structures with the learned potential PET-MAD and D3(BJ) (160 atoms): 26 s on 8 vCPUs (AMD EPYC).", "single points of a molecule or a capped cluster in HSE06-D3(BJ), ωB97M-V, r²SCAN+rVV10, in a triple-zeta basis, in PySCF, 5 runs (3 to 17 atoms): 12 to 152 s each on 8 vCPUs (AMD EPYC).", "CCSD(T) of a molecule or a capped cluster in a triple-zeta basis, with MP2 in a quadruple-zeta one, in PySCF, 4 runs (14 to 17 atoms): 229 to 618 s each on 16 vCPUs (AMD EPYC).", "CCSD(T) of a molecule or a capped cluster in a triple-zeta basis, with MP2 in a quadruple-zeta one, in PySCF (3 atoms): 6 s on 8 vCPUs (AMD EPYC)."]}